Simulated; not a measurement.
{"formula": "CoNi12Ge3", "space_group": "P4/mmm", "property": "Bader charges", "method": {"name": "r²SCAN, with Bader's analysis of the density", "program": "our DFT code", "known_error": "In our tests on over 100 crystals, our DFT code's and VASP's mean charges of an element differed by 0.01 e in the median, and by about 0.3 e at most, in perchlorates, where our DFT code's match a calculation with all the electrons."}, "notes": ["A Bader charge is not an oxidation state: in a salt it's usually smaller, and in an alloy it also counts how the atoms share the space.", "Our own script averages the atoms' charges, and gives any maximum of the density on a bond between two like atoms of a non-metal or metalloid to those atoms.", "Electrons between the atoms, as in an electride, count as an atom's unless the density has a maximum there.", "The remaining notes are on the crystal's structure and ground state.", "r²SCAN puts the magnetic metals Cr, Fe and Co too low in energy beside many of their compounds, so one that has been made can seem unstable, most of all where that element is among its competing phases.", "r²SCAN can give a metal moments that are too large, or that the real one lacks, and can choose the wrong order."], "caution": "The crystal's structure or ground state is in some doubt; see the notes after the results.", "structure": {"cell": {"a": 3.523, "c": 14.105}, "sites": [["Co", "1a", 0, 0, 0], ["Ni", "1c", 0.5, 0.5, 0], ["Ni", "1d", 0.5, 0.5, 0.5], ["Ni", "2h", 0.5, 0.5, 0.2492], ["Ni", "4i", 0, 0.5, 0.1224], ["Ni", "4i", 0, 0.5, 0.3743], ["Ge", "1b", 0, 0, 0.5], ["Ge", "2g", 0, 0, 0.2489]], "relaxed_in": "r²SCAN", "starting_structure": "a calculated one from the Alexandria database"}, "values": {"mean_charges_e": {"Co": 0.27, "Ni": -0.07, "Ge": 0.21}, "mean_basin_volumes_Å3": {"Co": 10.3, "Ni": 10.6, "Ge": 12.3}}, "ground_state": {"method": "r²SCAN", "program": "our DFT code", "energy_above_hull_meV_per_atom": 16, "magnetic_order": "ferromagnetic", "kind_of_order_is_decided_in_this_method": false}, "notes_on_the_results": {"notes": ["The remaining notes are on the crystal's structure and ground state.", "The magnetic order is undecided, since the lowest states are too close to rank with confidence."]}, "run_times": {"this_property": ["Our DFT code, r²SCAN single point with Bader charges (16 atoms, 1,568 k-points, spin-polarised): 2.3 min on 16 vCPUs (AMD EPYC)."]}}